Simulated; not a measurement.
{"material": "amorphous CaO on GaN", "family": "amorphous insulators on GaN and silicon carbide", "design": {"channel": "GaN", "host": "Ca", "guest": null, "share": 0.5, "nitrogen": 0}, "what": "one periodic stack of amorphous CaO and GaN(0001), with two interfaces", "formula": "Ca59Ga120H18N120O68", "method": "Quenched from the melt with the learned potential PET-MAD, and partly relaxed in r²SCAN with the channel's inner planes held. The barriers use this stack's line-up, HSE06 edges for the channel, and dielectric-dependent PBE0 edges for the vibrating glass. The channel is two mirrored halves, whose backs are capped with hydrogen and face each other across a gap.", "check_against_measurements": {"summary": "Barriers for holes were compared with 18 photoemission values from three groups, mostly of simple oxides on GaN. A change of insulator within one group's values was 0.63 eV off, against 1.03 eV for predicting no change, but among the metal oxides alone it was hardly better than predicting no change. Barriers for electrons failed the same check (1.6 eV off, no better than no change), and oxynitrides, the interface's own dipole and the other properties are unchecked.", "properties": {"barrier for holes": {"bar": "missed, with an error in a change of 0.63 eV, where 0.5 was allowed and predicting no change gives 1.03", "least_change_taken_as_resolved": "0.65 eV"}}, "failed": {"barrier for electrons": "an error in a change of 1.63 eV, against a bar of 0.50 and 1.60 for predicting no change"}}, "known_limit": "Against 12 measured cases on GaN and SiC, ten of this method's conduction edges were within about 0.8 eV, as often high as low. MgO's was about 3 eV too low, and that of an oxide of Al and Ti 1.5 eV too high. So a change in the barrier for electrons between insulators was no better than predicting none.", "caveats": ["By our own rule, a cell is partly crystallised if its cations' strongest Bragg peak is over half a perfect crystal's. Glassy ones have 0.15 to 0.4 of it, and some lie between.", "The hybrid's gaps of these glasses can miss those of real films by about 2 eV either way. Silica's is 9.9 eV against a measured 8.9 (Afanas'ev and Stesmans, 2000), and MgO's barriers on GaN are 2.3 eV for holes and 0.1 for electrons, against a measured 1.2 and 2.8 (Supardan and colleagues, 2019)."], "caution": "Some of these results are doubtful; see the notes after them.", "quench_ps": 13.8, "partly_crystallised": false, "strongest_bragg_peak_of_the_cations": 0.438, "barriers_ev": {"electrons": 1.341, "holes": 0.272}, "r2scan_gap_at_one_k_point_ev": 0.792, "largest_force_left_ev_angstrom": 0.077, "structure_from_learned_potential": {"lattice_angstrom": [[9.567, 5.524, 0.0], [-9.567, 5.524, 0.0], [0.0, 0.0, 53.905]], "sites_fractional": [["Ga", 0.0033, 0.5014, 0.5149], ["Ga", 0.1761, 0.8495, 0.5221], ["Ga", 0.9758, 0.9824, 0.5212], ["Ga", 0.1831, 0.3273, 0.5218], ["Ga", 0.3199, 0.6547, 0.5205], ["Ga", 0.3322, 0.165, 0.5159], ["Ga", 0.5085, 0.5142, 0.5219], ["Ga", 0.6866, 0.8372, 0.5203], ["Ga", 0.5146, 0.9902, 0.5221], ["Ga", 0.6484, 0.3187, 0.523], ["Ga", 0.8476, 0.6588, 0.5225], ["Ga", 0.8455, 0.1833, 0.5216], ["N", 0.1651, 0.6757, 0.508], ["N", 0.3495, 0.0049, 0.5089], ["N", 0.1563, 0.1495, 0.5089], ["N", 0.3373, 0.4989, 0.5084], ["N", 0.5017, 0.8182, 0.5096], ["N", 0.4959, 0.3384, 0.5089], ["N", 0.6826, 0.668, 0.5089], ["N", 0.8337, 0.0141, 0.5069], ["N", 0.6696, 0.166, 0.5096], ["N", 0.8258, 0.484, 0.5089], ["N", 0.0028, 0.8324, 0.5092], ["N", 0.0178, 0.3406, 0.5087], ["Ga", 0.168, 0.6694, 0.4716], ["Ga", 0.3357, 0.9994, 0.4722], ["Ga", 0.1637, 0.1642, 0.4722], ["Ga", 0.3341, 0.4998, 0.4725], ["Ga", 0.5007, 0.8312, 0.473], ["Ga", 0.501, 0.3357, 0.4722], ["Ga", 0.6687, 0.6668, 0.4728], ["Ga", 0.8333, 0.0019, 0.4717], ["Ga", 0.667, 0.1665, 0.4732], ["Ga", 0.8304, 0.4981, 0.4722], ["Ga", 0.0002, 0.8331, 0.4729], ["Ga", 0.0019, 0.3322, 0.472], ["N", 0.0, 0.5, 0.4604], ["N", 0.1667, 0.8333, 0.4604], ["N", 0.0, 0.0, 0.4604], ["N", 0.1667, 0.3333, 0.4604], ["N", 0.3333, 0.6667, 0.4604], ["N", 0.3333, 0.1667, 0.4604], ["N", 0.5, 0.5, 0.4604], ["N", 0.6667, 0.8333, 0.4604], ["N", 0.5, 0.0, 0.4604], ["N", 0.6667, 0.3333, 0.4604], ["N", 0.8333, 0.6667, 0.4604], ["N", 0.8333, 0.1667, 0.4604], ["Ga", 0.0, 0.5, 0.4241], ["Ga", 0.1667, 0.8333, 0.4241], ["Ga", 0.0, 0.0, 0.4241], ["Ga", 0.1667, 0.3333, 0.4241], ["Ga", 0.3333, 0.6667, 0.4241], ["Ga", 0.3333, 0.1667, 0.4241], ["Ga", 0.5, 0.5, 0.4241], ["Ga", 0.6667, 0.8333, 0.4241], ["Ga", 0.5, 0.0, 0.4241], ["Ga", 0.6667, 0.3333, 0.4241], ["Ga", 0.8333, 0.6667, 0.4241], ["Ga", 0.8333, 0.1667, 0.4241], ["N", 0.1667, 0.6667, 0.4123], ["N", 0.3333, 1.0, 0.4123], ["N", 0.1667, 0.1667, 0.4123], ["N", 0.3333, 0.5, 0.4123], ["N", 0.5, 0.8333, 0.4123], ["N", 0.5, 0.3333, 0.4123], ["N", 0.6667, 0.6667, 0.4123], ["N", 0.8333, 1.0, 0.4123], ["N", 0.6667, 0.1667, 0.4123], ["N", 0.8333, 0.5, 0.4123], ["N", 0.0, 0.8333, 0.4123], ["N", 1.0, 0.3333, 0.4123], ["Ga", 0.1667, 0.6667, 0.376], ["Ga", 0.3333, 1.0, 0.376], ["Ga", 0.1667, 0.1667, 0.376], ["Ga", 0.3333, 0.5, 0.376], ["Ga", 0.5, 0.8333, 0.376], ["Ga", 0.5, 0.3333, 0.376], ["Ga", 0.6667, 0.6667, 0.376], ["Ga", 0.8333, 1.0, 0.376], ["Ga", 0.6667, 0.1667, 0.376], ["Ga", 0.8333, 0.5, 0.376], ["Ga", 0.0, 0.8333, 0.376], ["Ga", 1.0, 0.3333, 0.376], ["N", 0.0, 0.5, 0.3641], ["N", 0.1667, 0.8333, 0.3641], ["N", 0.0, 0.0, 0.3641], ["N", 0.1667, 0.3333, 0.3641], ["N", 0.3333, 0.6667, 0.3641], ["N", 0.3333, 0.1667, 0.3641], ["N", 0.5, 0.5, 0.3641], ["N", 0.6667, 0.8333, 0.3641], ["N", 0.5, 0.0, 0.3641], ["N", 0.6667, 0.3333, 0.3641], ["N", 0.8333, 0.6667, 0.3641], ["N", 0.8333, 0.1667, 0.3641], ["Ga", 0.0, 0.5, 0.3278], ["Ga", 0.1667, 0.8333, 0.3278], ["Ga", 0.0, 0.0, 0.3278], ["Ga", 0.1667, 0.3333, 0.3278], ["Ga", 0.3333, 0.6667, 0.3278], ["Ga", 0.3333, 0.1667, 0.3278], ["Ga", 0.5, 0.5, 0.3278], ["Ga", 0.6667, 0.8333, 0.3278], ["Ga", 0.5, 0.0, 0.3278], ["Ga", 0.6667, 0.3333, 0.3278], ["Ga", 0.8333, 0.6667, 0.3278], ["Ga", 0.8333, 0.1667, 0.3278], ["N", 0.1667, 0.6667, 0.3159], ["N", 0.3333, 1.0, 0.3159], ["N", 0.1667, 0.1667, 0.3159], ["N", 0.3333, 0.5, 0.3159], ["N", 0.5, 0.8333, 0.3159], ["N", 0.5, 0.3333, 0.3159], ["N", 0.6667, 0.6667, 0.3159], ["N", 0.8333, 1.0, 0.3159], ["N", 0.6667, 0.1667, 0.3159], ["N", 0.8333, 0.5, 0.3159], ["N", 0.0, 0.8333, 0.3159], ["N", 1.0, 0.3333, 0.3159], ["H", 0.3333, 1.0, 0.297], ["H", 0.1667, 0.1667, 0.297], ["H", 0.3333, 0.5, 0.297], ["H", 0.5, 0.8333, 0.297], ["H", 0.6667, 0.6667, 0.297], ["H", 0.6667, 0.1667, 0.297], ["H", 0.8333, 0.5, 0.297], ["H", 0.0, 0.8333, 0.297], ["H", 1.0, 0.3333, 0.297], ["Ga", 0.0102, 0.4978, 0.9988], ["Ga", 0.1548, 0.8307, 0.9979], ["Ga", 0.0045, 0.0173, 0.9977], ["Ga", 0.1662, 0.3339, 0.0069], ["Ga", 0.3382, 0.6843, 0.998], ["Ga", 0.3431, 0.1648, 0.9977], ["Ga", 0.4842, 0.4946, 0.9981], ["Ga", 0.6762, 0.8313, 0.9979], ["Ga", 0.5003, 0.001, 0.0058], ["Ga", 0.6702, 0.3498, 0.9984], ["Ga", 0.833, 0.6671, 0.0063], ["Ga", 0.819, 0.1621, 0.9979], ["N", 0.1668, 0.6711, 0.0112], ["N", 0.3271, 0.9926, 0.0117], ["N", 0.178, 0.1707, 0.012], ["N", 0.3284, 0.5105, 0.0123], ["N", 0.512, 0.8382, 0.0121], ["N", 0.4987, 0.3368, 0.0112], ["N", 0.6587, 0.6578, 0.0116], ["N", 0.8329, 0.0034, 0.011], ["N", 0.662, 0.1768, 0.0121], ["N", 0.8447, 0.5043, 0.0123], ["N", 0.9955, 0.8431, 0.0117], ["N", 0.992, 0.3241, 0.0122], ["Ga", 0.1669, 0.6674, 0.0474], ["Ga", 0.3309, 0.9991, 0.0484], ["Ga", 0.1682, 0.165, 0.0485], ["Ga", 0.3349, 0.5033, 0.0486], ["Ga", 0.5016, 0.8323, 0.0485], ["Ga", 0.4997, 0.3336, 0.0473], ["Ga", 0.6638, 0.6655, 0.0484], ["Ga", 0.8334, 0.0005, 0.0472], ["Ga", 0.6679, 0.1695, 0.0485], ["Ga", 0.8348, 0.4987, 0.0487], ["Ga", 0.0015, 0.8365, 0.0484], ["Ga", 0.997, 0.332, 0.0487], ["N", 0.0, 0.5, 0.0601], ["N", 0.1667, 0.8333, 0.0601], ["N", 0.0, 0.0, 0.0601], ["N", 0.1667, 0.3333, 0.0601], ["N", 0.3333, 0.6667, 0.0601], ["N", 0.3333, 0.1667, 0.0601], ["N", 0.5, 0.5, 0.0601], ["N", 0.6667, 0.8333, 0.0601], ["N", 0.5, 0.0, 0.0601], ["N", 0.6667, 0.3333, 0.0601], ["N", 0.8333, 0.6667, 0.0601], ["N", 0.8333, 0.1667, 0.0601], ["Ga", 0.0, 0.5, 0.0964], ["Ga", 0.1667, 0.8333, 0.0964], ["Ga", 0.0, 0.0, 0.0964], ["Ga", 0.1667, 0.3333, 0.0964], ["Ga", 0.3333, 0.6667, 0.0964], ["Ga", 0.3333, 0.1667, 0.0964], ["Ga", 0.5, 0.5, 0.0964], ["Ga", 0.6667, 0.8333, 0.0964], ["Ga", 0.5, 0.0, 0.0964], ["Ga", 0.6667, 0.3333, 0.0964], ["Ga", 0.8333, 0.6667, 0.0964], ["Ga", 0.8333, 0.1667, 0.0964], ["N", 0.1667, 0.6667, 0.1082], ["N", 0.3333, 1.0, 0.1082], ["N", 0.1667, 0.1667, 0.1082], ["N", 0.3333, 0.5, 0.1082], ["N", 0.5, 0.8333, 0.1082], ["N", 0.5, 0.3333, 0.1082], ["N", 0.6667, 0.6667, 0.1082], ["N", 0.8333, 1.0, 0.1082], ["N", 0.6667, 0.1667, 0.1082], ["N", 0.8333, 0.5, 0.1082], ["N", 0.0, 0.8333, 0.1082], ["N", 1.0, 0.3333, 0.1082], ["Ga", 0.1667, 0.6667, 0.1445], ["Ga", 0.3333, 1.0, 0.1445], ["Ga", 0.1667, 0.1667, 0.1445], ["Ga", 0.3333, 0.5, 0.1445], ["Ga", 0.5, 0.8333, 0.1445], ["Ga", 0.5, 0.3333, 0.1445], ["Ga", 0.6667, 0.6667, 0.1445], ["Ga", 0.8333, 1.0, 0.1445], ["Ga", 0.6667, 0.1667, 0.1445], ["Ga", 0.8333, 0.5, 0.1445], ["Ga", 0.0, 0.8333, 0.1445], ["Ga", 1.0, 0.3333, 0.1445], ["N", 0.0, 0.5, 0.1564], ["N", 0.1667, 0.8333, 0.1564], ["N", 0.0, 0.0, 0.1564], ["N", 0.1667, 0.3333, 0.1564], ["N", 0.3333, 0.6667, 0.1564], ["N", 0.3333, 0.1667, 0.1564], ["N", 0.5, 0.5, 0.1564], ["N", 0.6667, 0.8333, 0.1564], ["N", 0.5, 0.0, 0.1564], ["N", 0.6667, 0.3333, 0.1564], ["N", 0.8333, 0.6667, 0.1564], ["N", 0.8333, 0.1667, 0.1564], ["Ga", 0.0, 0.5, 0.1927], ["Ga", 0.1667, 0.8333, 0.1927], ["Ga", 0.0, 0.0, 0.1927], ["Ga", 0.1667, 0.3333, 0.1927], ["Ga", 0.3333, 0.6667, 0.1927], ["Ga", 0.3333, 0.1667, 0.1927], ["Ga", 0.5, 0.5, 0.1927], ["Ga", 0.6667, 0.8333, 0.1927], ["Ga", 0.5, 0.0, 0.1927], ["Ga", 0.6667, 0.3333, 0.1927], ["Ga", 0.8333, 0.6667, 0.1927], ["Ga", 0.8333, 0.1667, 0.1927], ["N", 0.1667, 0.6667, 0.2046], ["N", 0.3333, 1.0, 0.2046], ["N", 0.1667, 0.1667, 0.2046], ["N", 0.3333, 0.5, 0.2046], ["N", 0.5, 0.8333, 0.2046], ["N", 0.5, 0.3333, 0.2046], ["N", 0.6667, 0.6667, 0.2046], ["N", 0.8333, 1.0, 0.2046], ["N", 0.6667, 0.1667, 0.2046], ["N", 0.8333, 0.5, 0.2046], ["N", 0.0, 0.8333, 0.2046], ["N", 1.0, 0.3333, 0.2046], ["H", 0.3333, 1.0, 0.2235], ["H", 0.1667, 0.1667, 0.2235], ["H", 0.3333, 0.5, 0.2235], ["H", 0.5, 0.8333, 0.2235], ["H", 0.6667, 0.6667, 0.2235], ["H", 0.6667, 0.1667, 0.2235], ["H", 0.8333, 0.5, 0.2235], ["H", 0.0, 0.8333, 0.2235], ["H", 1.0, 0.3333, 0.2235], ["Ca", 0.8365, 0.3553, 0.9448], ["Ca", 0.3789, 0.7743, 0.8946], ["O", 0.8672, 0.1789, 0.7608], ["Ca", 0.1165, 0.6906, 0.5727], ["O", 0.7104, 0.8039, 0.9654], ["O", 0.7144, 0.1555, 0.6037], ["O", 0.8368, 0.6698, 0.8713], ["O", 0.462, 0.6965, 0.6489], ["Ca", 0.1628, 0.6737, 0.9452], ["O", 0.5018, 0.7799, 0.7583], ["Ca", 0.0418, 0.7701, 0.8954], ["Ca", 0.8228, 0.6838, 0.9417], ["O", 0.0634, 0.2384, 0.8127], ["Ca", 0.1673, 0.0158, 0.9425], ["O", 0.5868, 0.2961, 0.7068], ["O", 0.6958, 0.5297, 0.6073], ["Ca", 0.8917, 0.5539, 0.6279], ["O", 0.413, 0.4681, 0.9662], ["O", 0.8817, 0.2331, 0.5549], ["O", 0.7534, 0.1395, 0.9659], ["Ca", 0.7898, 0.3493, 0.5772], ["Ca", 0.7432, 0.8137, 0.8861], ["O", 0.2933, 0.933, 0.9134], ["O", 0.1554, 0.3549, 0.8691], ["Ca", 0.1913, 0.7923, 0.6882], ["O", 0.2278, 0.9186, 0.7228], ["O", 0.6001, 0.233, 0.9156], ["Ca", 0.3098, 0.4943, 0.6755], ["O", 0.1511, 0.6646, 0.8741], ["O", 0.9458, 0.9019, 0.9164], ["O", 0.011, 0.491, 0.5984], ["Ca", 0.973, 0.0627, 0.7829], ["O", 0.8122, 0.3706, 0.6525], ["O", 0.4788, 0.3668, 0.8694], ["Ca", 0.2479, 0.5758, 0.8458], ["O", 0.0468, 0.4688, 0.9666], ["Ca", 0.7198, 0.2157, 0.6878], ["Ca", 0.9461, 0.2363, 0.8467], ["O", 0.2407, 0.6037, 0.5523], ["O", 0.3442, 0.506, 0.5996], ["Ca", 0.5922, 0.2083, 0.6336], ["Ca", 0.7504, 0.6906, 0.5747], ["O", 0.5797, 0.0111, 0.7133], ["Ca", 0.6465, 0.692, 0.7718], ["O", 0.3858, 0.2605, 0.8084], ["O", 0.3988, 0.1276, 0.6111], ["Ca", 0.9454, 0.5643, 0.8494], ["O", 0.1119, 0.404, 0.652], ["O", 0.2358, 0.3038, 0.5532], ["Ca", 0.5675, 0.5648, 0.8378], ["O", 0.0681, 0.556, 0.8175], ["Ca", 0.888, 0.2396, 0.6355], ["O", 0.3665, 0.5279, 0.8179], ["Ca", 0.7497, 0.0203, 0.5736], ["O", 0.7151, 0.6051, 0.8061], ["Ca", 0.7059, 0.4634, 0.8915], ["Ca", 0.5023, 0.6821, 0.9432], ["O", 0.8263, 0.4497, 0.7734], ["Ca", 0.744, 0.1457, 0.895], ["Ca", 0.7114, 0.9734, 0.7421], ["Ca", 0.2896, 0.0528, 0.7885], ["O", 0.8308, 0.8723, 0.7517], ["O", 0.479, 0.6732, 0.8704], ["Ca", 0.4436, 0.7069, 0.5741], ["O", 0.2941, 0.3968, 0.7116], ["O", 0.9144, 0.331, 0.7093], ["O", 0.4916, 0.4766, 0.7607], ["Ca", 0.2286, 0.5963, 0.6264], ["Ca", 0.4122, 0.9352, 0.7507], ["O", 0.087, 0.6981, 0.6501], ["Ca", 0.5943, 0.378, 0.7861], ["Ca", 0.4219, 0.0827, 0.704], ["O", 0.0366, 0.0909, 0.9661], ["O", 0.0984, 0.8124, 0.9655], ["Ca", 0.8291, 0.0129, 0.9437], ["O", 0.5381, 0.5672, 0.5549], ["O", 0.5984, 0.9212, 0.9172], ["Ca", 0.0702, 0.2934, 0.7335], ["Ca", 0.0603, 0.9342, 0.7449], ["O", 0.5828, 0.2789, 0.5556], ["O", 0.2739, 0.5645, 0.9203], ["Ca", 0.1384, 0.402, 0.5755], ["Ca", 0.5028, 0.3541, 0.9441], ["Ca", 0.4195, 0.0319, 0.5762], ["O", 0.8523, 0.0506, 0.873], ["O", 0.3091, 0.8637, 0.7861], ["Ca", 0.2599, 0.9197, 0.6314], ["O", 0.9397, 0.5762, 0.9212], ["O", 0.7021, 0.4238, 0.9668], ["Ca", 0.0534, 0.4593, 0.8964], ["O", 0.3715, 0.7577, 0.9664], ["O", 0.3362, 0.8131, 0.6033], ["Ca", 0.173, 0.358, 0.9454], ["O", 0.4937, 0.1734, 0.7582], ["Ca", 0.7373, 0.2926, 0.7422], ["O", 0.8291, 0.8897, 0.5476], ["O", 0.1853, 0.4811, 0.7629], ["Ca", 0.5646, 0.9077, 0.6236], ["O", 0.8549, 0.3563, 0.8703], ["O", 0.2121, 0.8974, 0.5548], ["O", 0.27, 0.2391, 0.9174], ["Ca", 0.5034, 0.8664, 0.6792], ["Ca", 0.3876, 0.4697, 0.8933], ["Ca", 0.2874, 0.3644, 0.7828], ["Ca", 0.9834, 0.3817, 0.7863], ["Ca", 0.0159, 0.4807, 0.6782], ["O", 0.6156, 0.5697, 0.9197], ["Ca", 0.421, 0.3148, 0.7324], ["Ca", 0.3514, 0.5915, 0.7335], ["O", 0.1638, 0.1694, 0.7561], ["Ca", 0.549, 0.6068, 0.6216], ["Ca", 0.9403, 0.6685, 0.7923], ["Ca", 0.4939, 0.0224, 0.9404], ["Ca", 0.3996, 0.1674, 0.8938], ["Ca", 0.0476, 0.1446, 0.8965], ["O", 0.8942, 0.6286, 0.5545], ["O", 0.6486, 0.8078, 0.5974], ["O", 0.0515, 0.9034, 0.7859], ["O", 0.3705, 0.9653, 0.6673], ["Ca", 0.308, 0.6714, 0.7895], ["O", 0.6761, 0.0609, 0.6547], ["O", 0.5437, 0.9521, 0.5546], ["O", 0.3779, 0.1397, 0.9652], ["Ca", 0.2679, 0.2989, 0.8362], ["O", 0.2841, 0.6594, 0.696], ["O", 0.9537, 0.2476, 0.9204], ["Ca", 0.4309, 0.3644, 0.5771]]}, "structure_after_r2scan": {"lattice_angstrom": [[9.567, 5.524, 0.0], [-9.567, 5.524, 0.0], [0.0, 0.0, 53.905]], "sites_fractional": [["Ga", 0.0027, 0.501, 0.5156], ["Ga", 0.1751, 0.8477, 0.5221], ["Ga", 0.9744, 0.981, 0.5213], ["Ga", 0.1802, 0.3259, 0.5217], ["Ga", 0.3176, 0.6528, 0.5206], ["Ga", 0.3313, 0.1638, 0.5163], ["Ga", 0.507, 0.5127, 0.5217], ["Ga", 0.6846, 0.8362, 0.5204], ["Ga", 0.5125, 0.9891, 0.5223], ["Ga", 0.6475, 0.3178, 0.5231], ["Ga", 0.8464, 0.6586, 0.5225], ["Ga", 0.8434, 0.1812, 0.5218], ["N", 0.1643, 0.6747, 0.5079], ["N", 0.3483, 0.004, 0.5089], ["N", 0.1555, 0.1486, 0.509], ["N", 0.3354, 0.4975, 0.5083], ["N", 0.5, 0.817, 0.5096], ["N", 0.495, 0.3372, 0.5089], ["N", 0.6814, 0.6677, 0.5088], ["N", 0.8326, 0.0127, 0.507], ["N", 0.6683, 0.1647, 0.5096], ["N", 0.8253, 0.4836, 0.509], ["N", 0.0022, 0.8321, 0.5092], ["N", 0.0154, 0.3391, 0.5089], ["Ga", 0.1676, 0.6692, 0.4718], ["Ga", 0.3358, 0.9994, 0.4724], ["Ga", 0.1635, 0.1639, 0.4724], ["Ga", 0.334, 0.4998, 0.4726], ["Ga", 0.5004, 0.8309, 0.4731], ["Ga", 0.5009, 0.3355, 0.4724], ["Ga", 0.6688, 0.6669, 0.4729], ["Ga", 0.8332, 0.0019, 0.4718], ["Ga", 0.6669, 0.1664, 0.4734], ["Ga", 0.8304, 0.4979, 0.4725], ["Ga", 0.0001, 0.8332, 0.473], ["Ga", 0.0017, 0.3323, 0.4723], ["N", 0.0, 0.5, 0.4604], ["N", 0.1667, 0.8333, 0.4604], ["N", 0.0, 0.0, 0.4604], ["N", 0.1667, 0.3333, 0.4604], ["N", 0.3333, 0.6667, 0.4604], ["N", 0.3333, 0.1667, 0.4604], ["N", 0.5, 0.5, 0.4604], ["N", 0.6667, 0.8333, 0.4604], ["N", 0.5, 0.0, 0.4604], ["N", 0.6667, 0.3333, 0.4604], ["N", 0.8333, 0.6667, 0.4604], ["N", 0.8333, 0.1667, 0.4604], ["Ga", 0.0, 0.5, 0.4241], ["Ga", 0.1667, 0.8333, 0.4241], ["Ga", 0.0, 0.0, 0.4241], ["Ga", 0.1667, 0.3333, 0.4241], ["Ga", 0.3333, 0.6667, 0.4241], ["Ga", 0.3333, 0.1667, 0.4241], ["Ga", 0.5, 0.5, 0.4241], ["Ga", 0.6667, 0.8333, 0.4241], ["Ga", 0.5, 0.0, 0.4241], ["Ga", 0.6667, 0.3333, 0.4241], ["Ga", 0.8333, 0.6667, 0.4241], ["Ga", 0.8333, 0.1667, 0.4241], ["N", 0.1667, 0.6667, 0.4123], ["N", 0.3333, 1.0, 0.4123], ["N", 0.1667, 0.1667, 0.4123], ["N", 0.3333, 0.5, 0.4123], ["N", 0.5, 0.8333, 0.4123], ["N", 0.5, 0.3333, 0.4123], ["N", 0.6667, 0.6667, 0.4123], ["N", 0.8333, 1.0, 0.4123], ["N", 0.6667, 0.1667, 0.4123], ["N", 0.8333, 0.5, 0.4123], ["N", 0.0, 0.8333, 0.4123], ["N", 1.0, 0.3333, 0.4123], ["Ga", 0.1667, 0.6667, 0.376], ["Ga", 0.3333, 1.0, 0.376], ["Ga", 0.1667, 0.1667, 0.376], ["Ga", 0.3333, 0.5, 0.376], ["Ga", 0.5, 0.8333, 0.376], ["Ga", 0.5, 0.3333, 0.376], ["Ga", 0.6667, 0.6667, 0.376], ["Ga", 0.8333, 1.0, 0.376], ["Ga", 0.6667, 0.1667, 0.376], ["Ga", 0.8333, 0.5, 0.376], ["Ga", 0.0, 0.8333, 0.376], ["Ga", 1.0, 0.3333, 0.376], ["N", 0.0, 0.5, 0.3641], ["N", 0.1667, 0.8333, 0.3641], ["N", 0.0, 0.0, 0.3641], ["N", 0.1667, 0.3333, 0.3641], ["N", 0.3333, 0.6667, 0.3641], ["N", 0.3333, 0.1667, 0.3641], ["N", 0.5, 0.5, 0.3641], ["N", 0.6667, 0.8333, 0.3641], ["N", 0.5, 0.0, 0.3641], ["N", 0.6667, 0.3333, 0.3641], ["N", 0.8333, 0.6667, 0.3641], ["N", 0.8333, 0.1667, 0.3641], ["Ga", 0.0, 0.5, 0.3278], ["Ga", 0.1667, 0.8333, 0.3278], ["Ga", 0.0, 0.0, 0.3278], ["Ga", 0.1667, 0.3333, 0.3278], ["Ga", 0.3333, 0.6667, 0.3278], ["Ga", 0.3333, 0.1667, 0.3278], ["Ga", 0.5, 0.5, 0.3278], ["Ga", 0.6667, 0.8333, 0.3278], ["Ga", 0.5, 0.0, 0.3278], ["Ga", 0.6667, 0.3333, 0.3278], ["Ga", 0.8333, 0.6667, 0.3278], ["Ga", 0.8333, 0.1667, 0.3278], ["N", 0.1667, 0.6667, 0.3159], ["N", 0.3333, 1.0, 0.3159], ["N", 0.1667, 0.1667, 0.3159], ["N", 0.3333, 0.5, 0.3159], ["N", 0.5, 0.8333, 0.3159], ["N", 0.5, 0.3333, 0.3159], ["N", 0.6667, 0.6667, 0.3159], ["N", 0.8333, 1.0, 0.3159], ["N", 0.6667, 0.1667, 0.3159], ["N", 0.8333, 0.5, 0.3159], ["N", 0.0, 0.8333, 0.3159], ["N", 1.0, 0.3333, 0.3159], ["H", 0.3333, 1.0, 0.297], ["H", 0.1667, 0.1667, 0.297], ["H", 0.3333, 0.5, 0.297], ["H", 0.5, 0.8333, 0.297], ["H", 0.6667, 0.6667, 0.297], ["H", 0.6667, 0.1667, 0.297], ["H", 0.8333, 0.5, 0.297], ["H", 0.0, 0.8333, 0.297], ["H", 1.0, 0.3333, 0.297], ["Ga", 0.0082, 0.4969, 0.9987], ["Ga", 0.1537, 0.8302, 0.9978], ["Ga", 0.0024, 0.0166, 0.9977], ["Ga", 0.1662, 0.3342, 0.0061], ["Ga", 0.3361, 0.6836, 0.9979], ["Ga", 0.3406, 0.1634, 0.9976], ["Ga", 0.4826, 0.4942, 0.998], ["Ga", 0.6739, 0.8302, 0.9978], ["Ga", 0.5001, 0.001, 0.0051], ["Ga", 0.6683, 0.3491, 0.9983], ["Ga", 0.8323, 0.6669, 0.0056], ["Ga", 0.8181, 0.1617, 0.9979], ["N", 0.165, 0.6702, 0.0113], ["N", 0.3268, 0.9921, 0.0117], ["N", 0.1763, 0.1704, 0.0119], ["N", 0.3275, 0.5104, 0.0123], ["N", 0.5103, 0.8378, 0.0119], ["N", 0.4968, 0.3358, 0.0112], ["N", 0.6583, 0.6574, 0.0116], ["N", 0.831, 0.0023, 0.0111], ["N", 0.6612, 0.1765, 0.0121], ["N", 0.8431, 0.5039, 0.0121], ["N", 0.9945, 0.8428, 0.0117], ["N", 0.9919, 0.3239, 0.0121], ["Ga", 0.1667, 0.6673, 0.0473], ["Ga", 0.331, 0.9989, 0.0481], ["Ga", 0.1681, 0.1653, 0.0482], ["Ga", 0.3344, 0.5032, 0.0484], ["Ga", 0.5016, 0.8325, 0.0482], ["Ga", 0.4994, 0.3335, 0.0472], ["Ga", 0.6638, 0.6654, 0.0481], ["Ga", 0.8331, 0.0003, 0.0471], ["Ga", 0.6674, 0.1694, 0.0483], ["Ga", 0.8348, 0.4989, 0.0484], ["Ga", 0.001, 0.8363, 0.0481], ["Ga", 0.9971, 0.3319, 0.0484], ["N", 0.0, 0.5, 0.0601], ["N", 0.1667, 0.8333, 0.0601], ["N", 0.0, 0.0, 0.0601], ["N", 0.1667, 0.3333, 0.0601], ["N", 0.3333, 0.6667, 0.0601], ["N", 0.3333, 0.1667, 0.0601], ["N", 0.5, 0.5, 0.0601], ["N", 0.6667, 0.8333, 0.0601], ["N", 0.5, 0.0, 0.0601], ["N", 0.6667, 0.3333, 0.0601], ["N", 0.8333, 0.6667, 0.0601], ["N", 0.8333, 0.1667, 0.0601], ["Ga", 0.0, 0.5, 0.0964], ["Ga", 0.1667, 0.8333, 0.0964], ["Ga", 0.0, 0.0, 0.0964], ["Ga", 0.1667, 0.3333, 0.0964], ["Ga", 0.3333, 0.6667, 0.0964], ["Ga", 0.3333, 0.1667, 0.0964], ["Ga", 0.5, 0.5, 0.0964], ["Ga", 0.6667, 0.8333, 0.0964], ["Ga", 0.5, 0.0, 0.0964], ["Ga", 0.6667, 0.3333, 0.0964], ["Ga", 0.8333, 0.6667, 0.0964], ["Ga", 0.8333, 0.1667, 0.0964], ["N", 0.1667, 0.6667, 0.1082], ["N", 0.3333, 1.0, 0.1082], ["N", 0.1667, 0.1667, 0.1082], ["N", 0.3333, 0.5, 0.1082], ["N", 0.5, 0.8333, 0.1082], ["N", 0.5, 0.3333, 0.1082], ["N", 0.6667, 0.6667, 0.1082], ["N", 0.8333, 1.0, 0.1082], ["N", 0.6667, 0.1667, 0.1082], ["N", 0.8333, 0.5, 0.1082], ["N", 0.0, 0.8333, 0.1082], ["N", 1.0, 0.3333, 0.1082], ["Ga", 0.1667, 0.6667, 0.1445], ["Ga", 0.3333, 1.0, 0.1445], ["Ga", 0.1667, 0.1667, 0.1445], ["Ga", 0.3333, 0.5, 0.1445], ["Ga", 0.5, 0.8333, 0.1445], ["Ga", 0.5, 0.3333, 0.1445], ["Ga", 0.6667, 0.6667, 0.1445], ["Ga", 0.8333, 1.0, 0.1445], ["Ga", 0.6667, 0.1667, 0.1445], ["Ga", 0.8333, 0.5, 0.1445], ["Ga", 0.0, 0.8333, 0.1445], ["Ga", 1.0, 0.3333, 0.1445], ["N", 0.0, 0.5, 0.1564], ["N", 0.1667, 0.8333, 0.1564], ["N", 0.0, 0.0, 0.1564], ["N", 0.1667, 0.3333, 0.1564], ["N", 0.3333, 0.6667, 0.1564], ["N", 0.3333, 0.1667, 0.1564], ["N", 0.5, 0.5, 0.1564], ["N", 0.6667, 0.8333, 0.1564], ["N", 0.5, 0.0, 0.1564], ["N", 0.6667, 0.3333, 0.1564], ["N", 0.8333, 0.6667, 0.1564], ["N", 0.8333, 0.1667, 0.1564], ["Ga", 0.0, 0.5, 0.1927], ["Ga", 0.1667, 0.8333, 0.1927], ["Ga", 0.0, 0.0, 0.1927], ["Ga", 0.1667, 0.3333, 0.1927], ["Ga", 0.3333, 0.6667, 0.1927], ["Ga", 0.3333, 0.1667, 0.1927], ["Ga", 0.5, 0.5, 0.1927], ["Ga", 0.6667, 0.8333, 0.1927], ["Ga", 0.5, 0.0, 0.1927], ["Ga", 0.6667, 0.3333, 0.1927], ["Ga", 0.8333, 0.6667, 0.1927], ["Ga", 0.8333, 0.1667, 0.1927], ["N", 0.1667, 0.6667, 0.2046], ["N", 0.3333, 1.0, 0.2046], ["N", 0.1667, 0.1667, 0.2046], ["N", 0.3333, 0.5, 0.2046], ["N", 0.5, 0.8333, 0.2046], ["N", 0.5, 0.3333, 0.2046], ["N", 0.6667, 0.6667, 0.2046], ["N", 0.8333, 1.0, 0.2046], ["N", 0.6667, 0.1667, 0.2046], ["N", 0.8333, 0.5, 0.2046], ["N", 0.0, 0.8333, 0.2046], ["N", 1.0, 0.3333, 0.2046], ["H", 0.3333, 1.0, 0.2235], ["H", 0.1667, 0.1667, 0.2235], ["H", 0.3333, 0.5, 0.2235], ["H", 0.5, 0.8333, 0.2235], ["H", 0.6667, 0.6667, 0.2235], ["H", 0.6667, 0.1667, 0.2235], ["H", 0.8333, 0.5, 0.2235], ["H", 0.0, 0.8333, 0.2235], ["H", 1.0, 0.3333, 0.2235], ["Ca", 0.8294, 0.3518, 0.9445], ["Ca", 0.3695, 0.767, 0.8935], ["O", 0.8675, 0.1778, 0.761], ["Ca", 0.1114, 0.6873, 0.5733], ["O", 0.7031, 0.8007, 0.9653], ["O", 0.7028, 0.1417, 0.6041], ["O", 0.8195, 0.6611, 0.8716], ["O", 0.4522, 0.6852, 0.6486], ["Ca", 0.1557, 0.6708, 0.9446], ["O", 0.5048, 0.7776, 0.7589], ["Ca", 0.029, 0.7635, 0.8947], ["Ca", 0.8128, 0.6781, 0.941], ["O", 0.0629, 0.2396, 0.8128], ["Ca", 0.1572, 0.0109, 0.9424], ["O", 0.5874, 0.2878, 0.7065], ["O", 0.6939, 0.5282, 0.6071], ["Ca", 0.8828, 0.5433, 0.6285], ["O", 0.4073, 0.4653, 0.9665], ["O", 0.8762, 0.2279, 0.5552], ["O", 0.75, 0.1376, 0.9661], ["Ca", 0.7794, 0.3385, 0.5785], ["Ca", 0.7248, 0.8087, 0.8867], ["O", 0.2827, 0.9273, 0.9133], ["O", 0.1443, 0.3503, 0.8689], ["Ca", 0.1935, 0.7838, 0.6886], ["O", 0.2259, 0.9187, 0.7214], ["O", 0.588, 0.2278, 0.9159], ["Ca", 0.2996, 0.4856, 0.6764], ["O", 0.1376, 0.6573, 0.8734], ["O", 0.9372, 0.898, 0.9169], ["O", 0.0033, 0.485, 0.5983], ["Ca", 0.9741, 0.0623, 0.783], ["O", 0.8021, 0.3558, 0.6526], ["O", 0.4639, 0.3567, 0.8697], ["Ca", 0.2203, 0.5617, 0.8436], ["O", 0.04, 0.4663, 0.9664], ["Ca", 0.7176, 0.2006, 0.6886], ["Ca", 0.9376, 0.2311, 0.8462], ["O", 0.2325, 0.5974, 0.552], ["O", 0.3381, 0.4975, 0.5992], ["Ca", 0.5803, 0.187, 0.6358], ["Ca", 0.7445, 0.6847, 0.5749], ["O", 0.5748, 0.0048, 0.7136], ["Ca", 0.6513, 0.689, 0.771], ["O", 0.3789, 0.2572, 0.8078], ["O", 0.3925, 0.1141, 0.6123], ["Ca", 0.9213, 0.5532, 0.8491], ["O", 0.1025, 0.3953, 0.6522], ["O", 0.2282, 0.3003, 0.5532], ["Ca", 0.5675, 0.5745, 0.8383], ["O", 0.044, 0.5442, 0.8178], ["Ca", 0.8796, 0.2253, 0.6361], ["O", 0.3634, 0.5298, 0.8188], ["Ca", 0.7444, 0.0134, 0.5742], ["O", 0.7104, 0.601, 0.8062], ["Ca", 0.6894, 0.4543, 0.8914], ["Ca", 0.4938, 0.6783, 0.9428], ["O", 0.8182, 0.4458, 0.7729], ["Ca", 0.7337, 0.1424, 0.8947], ["Ca", 0.7096, 0.9726, 0.743], ["Ca", 0.2846, 0.0493, 0.788], ["O", 0.8305, 0.8722, 0.7504], ["O", 0.4859, 0.6757, 0.872], ["Ca", 0.435, 0.7, 0.5747], ["O", 0.2859, 0.3854, 0.7118], ["O", 0.9111, 0.3235, 0.7093], ["O", 0.4851, 0.4753, 0.7599], ["Ca", 0.22, 0.5865, 0.627], ["Ca", 0.4083, 0.9334, 0.7496], ["O", 0.0827, 0.6864, 0.6505], ["Ca", 0.5886, 0.3752, 0.7865], ["Ca", 0.4195, 0.079, 0.7023], ["O", 0.0307, 0.0896, 0.9661], ["O", 0.0942, 0.8097, 0.9657], ["Ca", 0.822, 0.0094, 0.9435], ["O", 0.5327, 0.5634, 0.5547], ["O", 0.5897, 0.9146, 0.9172], ["Ca", 0.0677, 0.291, 0.7336], ["Ca", 0.0577, 0.933, 0.7443], ["O", 0.5792, 0.2753, 0.5554], ["O", 0.2652, 0.5613, 0.9198], ["Ca", 0.1282, 0.3951, 0.5757], ["Ca", 0.4947, 0.3496, 0.9442], ["Ca", 0.4172, 0.0239, 0.5773], ["O", 0.841, 0.0472, 0.8733], ["O", 0.3093, 0.8624, 0.7852], ["Ca", 0.2524, 0.9082, 0.6316], ["O", 0.9324, 0.5724, 0.9211], ["O", 0.6968, 0.4224, 0.9668], ["Ca", 0.0425, 0.4548, 0.8958], ["O", 0.3654, 0.7556, 0.9663], ["O", 0.3274, 0.8027, 0.6029], ["Ca", 0.1625, 0.3508, 0.9444], ["O", 0.4886, 0.1712, 0.7582], ["Ca", 0.7291, 0.2905, 0.7418], ["O", 0.8257, 0.8876, 0.5477], ["O", 0.186, 0.4803, 0.763], ["Ca", 0.5567, 0.8962, 0.6246], ["O", 0.8418, 0.3495, 0.8707], ["O", 0.2132, 0.8937, 0.5547], ["O", 0.2582, 0.2343, 0.9177], ["Ca", 0.5046, 0.8542, 0.6804], ["Ca", 0.3773, 0.4659, 0.893], ["Ca", 0.282, 0.3628, 0.7836], ["Ca", 0.9781, 0.3814, 0.7855], ["Ca", 0.0017, 0.4696, 0.6781], ["O", 0.6033, 0.5619, 0.92], ["Ca", 0.4085, 0.3009, 0.7334], ["Ca", 0.3596, 0.5832, 0.7343], ["O", 0.165, 0.1667, 0.7563], ["Ca", 0.5423, 0.5979, 0.622], ["Ca", 0.9376, 0.6634, 0.7923], ["Ca", 0.4821, 0.0149, 0.9398], ["Ca", 0.386, 0.1603, 0.8944], ["Ca", 0.037, 0.1402, 0.896], ["O", 0.8931, 0.6307, 0.5543], ["O", 0.6401, 0.7987, 0.5975], ["O", 0.0464, 0.8981, 0.7853], ["O", 0.3764, 0.957, 0.6659], ["Ca", 0.3225, 0.6779, 0.7883], ["O", 0.6798, 0.0467, 0.6553], ["O", 0.5415, 0.9486, 0.5545], ["O", 0.3703, 0.1356, 0.9651], ["Ca", 0.2704, 0.299, 0.837], ["O", 0.2944, 0.6604, 0.697], ["O", 0.9438, 0.2429, 0.9203], ["Ca", 0.4224, 0.3628, 0.5769]]}, "definitions": "The barrier for holes is the channel's valence edge less the insulator's, and that for electrons is the insulator's conduction edge less the channel's. By our own rule, the glass's valence edge passes over one filled level for every 20 anions, which in oxides usually puts it 0.2 to 0.7 eV under the highest, and with nitrogen can put it further. Its conduction edge passes over up to as many empty levels that are spread over fewer than ten atoms.", "notes_on_the_results": {"caveats": ["Half or more of this design's stacks partly crystallised, so its mean barriers aren't those of a wholly amorphous insulator."]}, "run_times": ["r²SCAN and HSE06 on the channel's crystal (4 atoms): 11 s on 16 vCPUs (Intel Xeon).", "melt, quench and vibrations of the glass with PET-MAD, 6 runs (112 atoms): 1,870 to 2,284 s each on 4 vCPUs (AMD EPYC).", "r²SCAN relaxation of the glass in the DFT code, 6 runs (112 atoms): 133 to 741 s each on 16 vCPUs (AMD EPYC).", "levels of the glass in the DFT code, once with HSE06 and twice with dielectric-dependent PBE0, 6 runs (112 atoms): 326 to 710 s each on 16 vCPUs (AMD EPYC, Intel Xeon).", "melt and quench of the insulator on the channel with PET-MAD, 10 runs (295 atoms): 620 to 1,533 s each on 16 vCPUs (AMD EPYC, Intel Xeon).", "r²SCAN relaxation of the stack in the DFT code, 10 runs (385 atoms): 475 to 1,328 s each on 16 vCPUs (AMD EPYC, Intel Xeon)."]}